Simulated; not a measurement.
{"formula": "Cd2Si2AsP3", "space_group": "C2", "property": "point defect", "of": {"defect": "Ce on Cd's site"}, "method": {"name": "r²SCAN supercell at one k-point, searched from several starting structures in PBEsol, corrected for its size, and set against HSE06's band edges", "program": "VASP 6.6.1, with our DFT code for the band edges and the permittivity, and pydefect 0.10.1 for the correction", "known_error": "Levels of a 4f shell weren't checked against measurement, but in r²SCAN Eu's lay 1.1 and 2.9 eV nearer the valence band, in two crystals, than an empirical model of spectra puts them; formation energies were 0.5 eV off for Schottky and Frenkel pairs, nearly all in halides, and a like calculation of neutral oxygen vacancies was 0.8 eV off."}, "notes": ["Charges from +2 to −4 were calculated, in a supercell of 48 atoms whose images lie 10.5 Å apart. There, at one mean-value k-point, away from Γ, VASP relaxed 33 defect structures with PBEsol, and then, with r²SCAN, the best at each charge that the defect held. A relaxation stops, often at its first step in the second functional, once it is predicted to gain under 4 meV more in the first or 8 meV in the second, and that gain is counted. One that runs out of steps may have up to 50 meV left. The size correction (after Kumagai and Oba) uses a static permittivity of 12.1 to 12.8 by axis.", "Where Ce has a partly filled d or f shell, its levels are less sure, since r²SCAN misplaces such a shell. Spin–orbit coupling is left out, though it is strong in the f shell of Ce.", "Each charge's spin was chosen at a k-point that splits degenerate levels, and in PBEsol unless another came close there, so a higher one may be the true one. Only the nearest neighbours are listed, so longer bonds may be left out.", "The remaining notes are on the crystal's structure and ground state.", "The gap in r²SCAN is typically 20 to 30% too narrow, by our tests."], "caution": "Some of these results are doubtful; see the notes after them.", "structure": {"cell": {"a": 12.007, "b": 5.73, "c": 5.77, "beta": 118.15}, "sites": [["Cd", "4c", 0.1289, 0, 0.8713], ["Si", "4c", 0.1271, 0.4871, 0.3822], ["As", "2a", 0, 0.7016, 0], ["P", "2b", 0, 0.2861, 0.5], ["P", "4c", 0.2497, 0.2394, 0.2969]], "relaxed_in": "r²SCAN", "starting_structure": "a calculated one from the Open Quantum Materials Database"}, "values": {"host_band_gap_eV": 1.91, "stable_charges": [1, 0], "transition_levels": [{"charges": "+1/0", "above_valence_band_eV": 1.89, "below_conduction_band_eV": 0.02}], "formation_energy_with_fermi_level_at_valence_band_top_eV": {"+2": 1.07, "+1": 0.95, "0": 2.84, "-1": 4.79, "-2": 7.13}, "formation_energy_with_fermi_level_in_mid_gap_eV": 1.91, "growth_for_these_energies": {"favours_the_defect": "most", "chemical_potentials_from_elements_at_0_K_eV": {"Ce": -3.41, "Cd": -0.48}, "in_equilibrium_with": ["solid CdSiAs₂ from the Materials Project", "solid CeAs from the Materials Project", "solid SiAs (structure by analogy)"]}, "unpaired_electrons": {"+1": 1, "0": 2}}, "ground_state": {"method": "r²SCAN", "program": "our DFT code", "energy_above_hull_meV_per_atom": 3, "magnetic_order": "none"}, "notes_on_the_results": {"notes": ["Aligned by the mean electrostatic potential, HSE06's valence-band top lies 0.27 eV below r²SCAN's, and its conduction-band bottom 0.10 eV above r²SCAN's, whose gap is 1.53 eV with the supercell's settings. Unless it is said below, a deep level stays put while those edges move, so its depth changes by that edge's shift.", "No negative state was found to be stable in the gap (though the crossing (0/−1) lies only 0.04 eV inside the conduction band).", "At a charge of +1, with one unpaired electron and 97% of the atoms' spin on one Ce, it has 3 P at 2.76 Å and 1 As at 3.07 Å, where Cd had 3 P at 2.57 Å and 1 As at 2.64 Å, and lies 0.7 Å off the site. At a charge of 0, with two unpaired electrons and 87% of the atoms' spin on one Ce, it has 3 P at 2.77 to 2.84 Å, 2 As at 3.02 to 3.42 Å and 1 Si at 3.29 Å, where Cd had 3 P at 2.57 Å and 1 As at 2.64 Å, and lies 0.8 Å off the site.", "These energies put the crystal 3 meV per atom above its competing phases of other formulas, which is within the functional's error, so it is taken as level with them, which narrows the chemical potentials' range or fixes them.", "With the Fermi level at the valence-band top, the formation energy is 9.89 eV at a charge of −3 and 12.84 eV at −4. By these runs those charges are never stable, and in a larger cell the defect may not keep them."]}, "run_times": {"this_property": ["Our DFT code, r²SCAN single point (8 atoms, 60 k-points): 8 s on 4 vCPUs (AMD EPYC).", "Our DFT code, HSE06 single point with band energies (8 atoms, 60 k-points, bands at 5 k-points): 96 s on 16 vCPUs (AMD EPYC).", "Our DFT code, r²SCAN single point with band energies (8 atoms, 5×5×5 k-mesh, bands at 4 k-points): 11 s on 4 vCPUs (AMD EPYC).", "Our DFT code, r²SCAN DFPT Γ-point phonons, permittivity and Born charges with their ground state (8 atoms, 96 k-points, further k-points of its own for the field's response): 45 s on 16 vCPUs (AMD EPYC).", "pydefect, finite-size charge corrections, 35 runs: 2 to 3 s each on 4 vCPUs, summing to 74 s.", "Its runs, timed or not, include those on the perfect crystal, and any on an element, but not those behind its hull of competing phases."]}}